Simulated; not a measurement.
{"formula": "HfRuPtCu", "space_group": "Pmmm", "property": "optical response and colour of a metal", "method": {"name": "r²SCAN", "program": "dft", "known_error": "In our tests on 21 metals, its reflectance near 633 nm missed the measured one by 4 percentage points in the median, but by 19 to 28 in copper, TiN and AuAl₂, and in an earlier test by 38 in VN."}, "notes": ["The spectrum is that of independent particles, without local fields or spin–orbit coupling. The free electrons' damping isn't calculated, but taken as 0.1 eV. The transitions between bands are smeared by 0.1 eV, and their lifetimes, which would smooth peaks and dips, are left out.", "A reflectance is a flat surface's at normal incidence, and the colour is that of its mirror reflection in daylight. They and ε are means over polarisations. The film is free-standing and has that mean ε, and the sunlight is AM1.5G. The sphere is far smaller than the wavelength, and a value for a range is a mean over photon energy. The dip is the lowest clear local minimum from 390 to 750 nm, and its place is only rough.", "r²SCAN puts the filled d bands of Cu too high, so any transitions from them begin too low, in a true metal by some tenths of an eV. These are the figures of the magnetic order that is given, and can change much with that order. The plasma energy and colour can be far off if the moments are false.", "The lowest plasmon is taken as the first energy at which ε₁ rises through zero with an ε₂ under 2, or under 5 if that zero is sharp. The strongest peak of energy loss can lie far higher. Over 8 eV ε₁ often grazes zero, so the plasmon can be many eV wide, and another zero could have counted. Its energy hasn't been tested against measurement.", "The remaining notes are on the crystal's structure and ground state.", "The magnetic orders were compared without spin–orbit coupling, which is strong on Ru, and can change which is lowest."], "caution": "The crystal's structure or ground state is in some doubt; see the notes after the results.", "values": {"unscreened_plasma_energy_of_free_electrons_eV": 4.26, "least_unscreened_plasma_energy_over_polarisations_eV": 3.58, "polarisation_of_plasmon_and_onset": "along c", "lowest_plasmon_eV": 14.03, "interband_onset_eV": null, "reflectance_percent": {"450 nm": 56, "550 nm": 56, "633 nm": 54, "650 nm": 53}, "permittivity_at_633_nm": {"ε1": 15, "ε2": 28}, "dip_in_reflectance": {"wavelength_nm": 740, "reflectance_percent": 51}, "interband_ε2": {"0.5 eV": 44, "0.75 eV": 24, "1 eV": 22, "1.25 eV": 24, "1.5 eV": 23, "2 eV": 29, "3 eV": 26, "5 eV": 11}, "colour_CIELAB": {"L*": 80, "a*": -1, "b*": 0, "C*": 1}, "sunlight_absorbed_by_an_opaque_piece_percent": 44, "daylight_through_a_10_nm_film_percent": 14, "width_of_hyperbolic_range_eV": 0.0, "absorption_of_a_small_sphere_in_water_um2_per_um3": {"400 to 700 nm": 8.7, "700 to 1350 nm": 4.5}, "mean_interband_ε2_from_800_to_2500_nm": 25}, "structure": {"cell": {"a": 3.682, "b": 3.946, "c": 4.12}, "sites": [["Hf", "1a", 0, 0, 0], ["Ru", "1f", 0.5, 0.5, 0], ["Pt", "1d", 0.5, 0, 0.5], ["Cu", "1g", 0, 0.5, 0.5]], "relaxed_in": "r²SCAN", "starting_structure": "a calculated one from the Alexandria database"}, "ground_state": {"method": "r²SCAN", "program": "dft", "energy_above_hull_meV_per_atom": 75, "magnetic_order": "ferromagnetic"}, "notes_on_the_results": {"notes": ["The free electrons' plasma energy is 4.26 eV (3.6 along a, 4.2 along b and 4.9 along c). The plasmon is given for light polarised along c, where the crystal conducts best. That polarisation's ε₁ first rises through zero at 1.15 eV, but with an ε₂ of 22 that is too damped to count as a plasmon. The lowest zero that is sharp, or has little loss, is the plasmon at 14.03 eV.", "Up to 8 eV, the mean ε₂ of the transitions between bands has a local peak of 30 at 2.1 eV. For light polarised along c, the ε₂ of the transitions between bands is already over 1 at 0.3 eV, the lowest energy that is looked at, so no onset is given. A clear window, in which it stays under 1 just above the plasmon, is looked for only where the plasmon lies under 5 eV.", "At 633 nm, by axis, ε is 19 + 40i along a, 15 + 21i along b and 11 + 22i along c. Depending on the polarisation, it reflects 60% along a, 50% along b and 51% along c, a contrast of 10 points.", "The absorption of a small sphere of it in water has no strong, clear peak between 0.5 and 5 eV, but rises to 49 μm² per μm³ by 5 eV. The sphere's plasmon needs ε₁ near −3.5 and a small ε₂.", "From 2.67 eV to 3.26 eV, ε₁ is negative for one polarisation and positive for another, and that is the widest of several such stretches. But to count as hyperbolic it has to be larger in size than ε₂ in both, and no such range is 0.05 eV wide. Within that stretch it comes nearest at 3.10 eV, where ε is −4.2 + 25i along a, 5.6 + 32i along b and −2.0 + 17i along c.", "The remaining notes are on the crystal's structure and ground state.", "DFT often gives a metal weak moments that the real one lacks, so this one's may not be real."]}, "run_times": {"this_property": ["r²SCAN single point with independent-particle optics (4 atoms, 3,432 k-points, 1,716-point k-mesh for the optics, 74 bands, k·p interpolation between the k-points, spin-polarised): 33 s on 16 vCPUs (AMD EPYC)."]}}